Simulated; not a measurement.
{"formula": "YbTaO4", "space_group": "C2/c", "property": "infrared spectrum", "method": {"name": "r²SCAN, from the harmonic vibrations at Γ and the Born charges, with those charges from Berry phases, and with the electronic permittivity in HSE06", "program": "dft", "known_error": "In our tests of r²SCAN on 200 measured infrared and Raman lines of 41 crystals, half of the frequencies were within 1.6% and nine in ten within 7%, soft ones worst, but no intensity was compared with a measurement; none of those tests was on a magnet."}, "notes": ["In our tests HSE06's electronic permittivity was 5% below the measured one in MnO, and 7 to 25% below PBEsol+U's in four oxides.", "By symmetry, the optical modes are 8Ag + 10Bg, seen in Raman spectra alone; and 7Au + 8Bu, seen in infrared spectra alone.", "Only a few kinds of bond are examined in naming a mode's motion, so it may also stretch others.", "The lines are at their harmonic, transverse frequencies. Stability away from Γ wasn't calculated. Intensities are areas, averaged over directions and for a mole of the formula as it's written. A relative one has the largest as 100, and is null where symmetry forbids the line. Brackets give the direction of the field that is absorbed. Only the main shares of the kinetic energy are given.", "The values leave out spin–orbit coupling.", "The remaining notes are on the crystal's structure and ground state.", "r²SCAN binds trivalent Yb too weakly, by about 0.6 eV for each Yb atom beyond its usual error, and divalent YbCl₂ by 0.4, in our tests against measurement. It also puts Yb's filled 4f levels too high, which narrows the gap of a compound of divalent Yb or closes it.", "Beside the open 4f shell of trivalent Ce, Eu or Yb, the gap in r²SCAN usually opens at the 4f levels, and was 4 to 8 times too narrow in our tests on five oxides.", "With spin–orbit coupling a gap in r²SCAN is usually too narrow, so it needn't be nearer the real one than the gap without.", "r²SCAN can choose the wrong magnetic order, or give one to a crystal that really has none."], "caution": "Some of these results are doubtful; see the notes after them.", "structure": {"cell": {"a": 6.937, "b": 10.814, "c": 5.037, "beta": 131.05}, "sites": [["Yb", "4e", 0, 0.1308, 0.25], ["Ta", "4e", 0, 0.6038, 0.25], ["O", "8f", 0.1614, 0.2876, 0.6629], ["O", "8f", 0.2448, 0.4693, 0.2149]], "relaxed_in": "r²SCAN", "starting_structure": "a calculated one from the Materials Project"}, "values": {"infrared_active_lines": 15, "strongest_line_cm-1": 537, "its_intensity_km_per_mol": 1323, "total_intensity_km_per_mol": 5979, "highest_polar_longitudinal_frequency_cm-1": 836, "lines": [{"frequency_cm-1": 106, "symmetry": "Ag", "relative_intensity": null, "raman_active": true, "kinetic_energy": "Ta 49%, Yb 43%"}, {"frequency_cm-1": 111, "symmetry": "Bg", "relative_intensity": null, "raman_active": true, "kinetic_energy": "Yb 65%, Ta 32%"}, {"frequency_cm-1": 127, "symmetry": "Bg", "relative_intensity": null, "raman_active": true, "kinetic_energy": "Yb 81%, Ta 18%"}, {"frequency_cm-1": 130, "symmetry": "Au (∥ b)", "relative_intensity": 0, "raman_active": false, "kinetic_energy": "Yb 52%, Ta 43%"}, {"frequency_cm-1": 154, "symmetry": "Bu (⊥ b)", "relative_intensity": 1, "raman_active": false, "kinetic_energy": "Ta 41%, Yb 30%, O 29%"}, {"frequency_cm-1": 165, "symmetry": "Bg", "relative_intensity": null, "raman_active": true, "kinetic_energy": "Ta 57%, Yb 36%"}, {"frequency_cm-1": 173, "symmetry": "Bu (⊥ b)", "relative_intensity": 14, "raman_active": false, "kinetic_energy": "Yb 51%, Ta 30%, O 19%"}, {"frequency_cm-1": 175, "symmetry": "Ag", "relative_intensity": null, "raman_active": true, "kinetic_energy": "Yb 56%, Ta 33%"}, {"frequency_cm-1": 178, "symmetry": "Bu (⊥ b)", "relative_intensity": 34, "raman_active": false, "kinetic_energy": "O 89%", "motion": "bends TaO₄ groups"}, {"frequency_cm-1": 185, "symmetry": "Bu (⊥ b)", "relative_intensity": 31, "raman_active": false, "kinetic_energy": "O 62%, Yb 32%"}, {"frequency_cm-1": 194, "symmetry": "Bg", "relative_intensity": null, "raman_active": true, "kinetic_energy": "Ta 74%, Yb 15%", "motion": "shifts TaO₄ groups"}, {"frequency_cm-1": 241, "symmetry": "Ag", "relative_intensity": null, "raman_active": true, "kinetic_energy": "O 99%", "motion": "turns TaO₄ groups"}, {"frequency_cm-1": 251, "symmetry": "Au (∥ b)", "relative_intensity": 36, "raman_active": false, "kinetic_energy": "O 92%", "motion": "bends TaO₄ groups"}, {"frequency_cm-1": 296, "symmetry": "Au (∥ b)", "relative_intensity": 7, "raman_active": false, "kinetic_energy": "O 99%", "motion": "turns TaO₄ groups"}, {"frequency_cm-1": 324, "symmetry": "Ag", "relative_intensity": null, "raman_active": true, "kinetic_energy": "O 91%", "motion": "bends TaO₄ groups"}, {"frequency_cm-1": 339, "symmetry": "Bu (⊥ b)", "relative_intensity": 29, "raman_active": false, "kinetic_energy": "O 96%", "motion": "turns TaO₄ groups"}, {"frequency_cm-1": 340, "symmetry": "Bg", "relative_intensity": null, "raman_active": true, "kinetic_energy": "O 96%", "motion": "turns TaO₄ groups"}, {"frequency_cm-1": 342, "symmetry": "Ag", "relative_intensity": null, "raman_active": true, "kinetic_energy": "O 98%", "motion": "bends TaO₄ groups"}, {"frequency_cm-1": 381, "symmetry": "Bg", "relative_intensity": null, "raman_active": true, "kinetic_energy": "O 93%", "motion": "turns TaO₄ groups"}, {"frequency_cm-1": 396, "symmetry": "Bu (⊥ b)", "relative_intensity": 16, "raman_active": false, "kinetic_energy": "O 97%", "motion": "turns TaO₄ groups"}, {"frequency_cm-1": 430, "symmetry": "Bg", "relative_intensity": null, "raman_active": true, "kinetic_energy": "O 99%", "motion": "bends TaO₄ groups"}, {"frequency_cm-1": 439, "symmetry": "Au (∥ b)", "relative_intensity": 39, "raman_active": false, "kinetic_energy": "O 94%", "motion": "bends TaO₄ groups"}, {"frequency_cm-1": 452, "symmetry": "Bg", "relative_intensity": null, "raman_active": true, "kinetic_energy": "O 100%", "motion": "bends TaO₄ groups"}, {"frequency_cm-1": 488, "symmetry": "Ag", "relative_intensity": null, "raman_active": true, "kinetic_energy": "O 99%", "motion": "bends TaO₄ groups"}, {"frequency_cm-1": 537, "symmetry": "Bu (⊥ b)", "relative_intensity": 100, "raman_active": false, "kinetic_energy": "O 86%", "motion": "stretches Ta–O antisymmetrically"}, {"frequency_cm-1": 548, "symmetry": "Au (∥ b)", "relative_intensity": 5, "raman_active": false, "kinetic_energy": "O 99%", "motion": "bends TaO₄ groups"}, {"frequency_cm-1": 635, "symmetry": "Au (∥ b)", "relative_intensity": 41, "raman_active": false, "kinetic_energy": "O 97%", "motion": "stretches Ta–O antisymmetrically"}, {"frequency_cm-1": 652, "symmetry": "Bu (⊥ b)", "relative_intensity": 89, "raman_active": false, "kinetic_energy": "O 92%", "motion": "stretches Ta–O antisymmetrically"}, {"frequency_cm-1": 666, "symmetry": "Bg", "relative_intensity": null, "raman_active": true, "kinetic_energy": "O 96%", "motion": "stretches Ta–O antisymmetrically"}, {"frequency_cm-1": 669, "symmetry": "Ag", "relative_intensity": null, "raman_active": true, "kinetic_energy": "O 95%", "motion": "stretches Ta–O antisymmetrically"}, {"frequency_cm-1": 703, "symmetry": "Bg", "relative_intensity": null, "raman_active": true, "kinetic_energy": "O 94%", "motion": "stretches Ta–O antisymmetrically"}, {"frequency_cm-1": 800, "symmetry": "Au (∥ b)", "relative_intensity": 8, "raman_active": false, "kinetic_energy": "O 100%", "motion": "stretches Ta–O symmetrically"}, {"frequency_cm-1": 816, "symmetry": "Ag", "relative_intensity": null, "raman_active": true, "kinetic_energy": "O 98%", "motion": "stretches Ta–O"}]}, "ground_state": {"method": "r²SCAN", "program": "dft", "energy_above_hull_meV_per_atom": 0, "magnetic_order": "ferromagnetic", "kind_of_order_is_decided_in_this_method": false}, "notes_on_the_results": {"notes": ["The second strongest line, at 652 cm⁻¹, is 89% as strong as the strongest, so a small error could make them change places.", "The Born charges, as means over directions and each element's atoms, are 4.09 for Yb, 5.75 for Ta and −2.46 for O. A line's dipole needn't follow from the mean Born charges, since their principal values run from −4.08 to −1.35 for O.", "The remaining notes are on the crystal's structure and ground state.", "The magnetic order is undecided, since the lowest states are too close to rank with confidence.", "The gap depends on the order: in r²SCAN and on the same k-points, another state, with opposed spins and no net moment, has a gap that is 0.12 eV wider."]}, "run_times": {"this_property": ["r²SCAN finite-difference Γ-point phonons with their ground state (12 atoms, 144 k-points, spin-polarised): 19 min on 16 vCPUs (Intel Xeon).", "r²SCAN single point with Berry-phase polarisation, 19 runs (12 atoms, 8×8×8 k-mesh, spin-polarised): 1.9 to 27 min each on 16 vCPUs (Intel Xeon), summing to 3.6 h.", "HSE06 single point (12 atoms, 60 k-points, spin-polarised): 4.2 min on 16 vCPUs (Intel Xeon).", "HSE06 DFPT permittivity and Born charges with their ground state (12 atoms, 60 k-points, spin-polarised): 18 min on 32 vCPUs (Intel Xeon).", "Together these used 73 vCPU-hours."]}}